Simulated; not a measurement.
{"formula": "SrEu2UO6", "space_group": "P2_1/c", "property": "orbital make-up of the electronic states", "method": {"name": "r²SCAN, with Löwdin's projections of the states", "program": "our DFT code", "known_error": "In our tests on 61 crystals, our DFT code and VASP agreed within 0.05 eV on a centre and 1 point on a share nine times in ten, but another choice of orbitals often changes a share by 10 to 60% of itself, and typically moves a centre by 0.1 eV, or by 0.3 for an early metal's d and 0.7 for a metal's p."}, "notes": ["Our DFT code projects the states on free atoms' orbitals, made orthogonal by Löwdin's method, and our own script averages over energy, so counts and shares are approximate.", "A shell's centre is the mean energy of the middle 80% of its filled states, over all its element's atoms, and its marks are the means around their 10% and 90% points. Its count includes its share of the bonds, so a formally empty shell has one too.", "What a shell has below the lowest energy that is counted, as in the 2s bands of N, O and F, is left out, so its count can be short.", "Energies are from the Fermi level, and states are counted down to −12 eV. A shell may have gaps between its marks, so its centre is a mean and needn't be a level. Weight in a distant band can pull a mark far out, and the centre too.", "In reality the 5f states of U are much changed by spin–orbit coupling and by correlation, which are left out, so their figures are only a rough guide.", "Densities of states are of both spins, and are converged to about 5%, except beside narrow peaks and in dips. Those at the Fermi level are averaged over about 0.1 eV, so beside a steep edge they take in its tail.", "The rest of the states lies in shells that aren't named, such as most elements' outer s, or in no orbital, as between the atoms. Most metals' empty p shells aren't projected on, so their neighbours' counts and shares take in part of that weight.", "The empty d shell of Sr is projected on for the shares, and not for the counts.", "The d shells of Sr, Eu and U are wide enough to take in part of the neighbours' states, so their weight in the filled states and at the Fermi level can be too high.", "These states are calculated without spin–orbit coupling, which would split Eu 4f.", "The remaining notes are on the crystal's structure and ground state.", "r²SCAN can make the volume of a compound of divalent Eu 5% too small. It also binds trivalent Eu too weakly, by about 0.6 eV for each Eu atom beyond its usual error, in our test against measurement.", "A partly filled 5f shell has several states in r²SCAN, and a calculation can end in one that is up to 0.1 eV per atom above the lowest, with another gap and another ranking of the magnetic orders.", "The ground state's moments on uranium are the spins alone, without the orbital moments that spin–orbit coupling brings. The real moments on uranium, and their order, may be quite different, or they may vanish.", "r²SCAN can give a metal moments that are too large, or that the real one lacks, and can choose the wrong order."], "caution": "The crystal's structure or ground state is in some doubt; see the notes after the results.", "values": {"filled_shells": {"Eu 5d": {"electrons_per_atom": 1.0, "centre_eV": -4.09, "lower_mark_eV": -5.2, "upper_mark_eV": -2.8}, "Eu 4f": {"electrons_per_atom": 6.6, "centre_eV": -0.65, "lower_mark_eV": -1.0, "upper_mark_eV": -0.3}, "U 6d": {"electrons_per_atom": 1.6, "centre_eV": -4.85, "lower_mark_eV": -5.4, "upper_mark_eV": -4.0}, "U 5f": {"electrons_per_atom": 2.6, "centre_eV": -2.34, "lower_mark_eV": -4.2, "upper_mark_eV": -0.1}, "O 2p": {"electrons_per_atom": 4.8, "centre_eV": -3.8, "lower_mark_eV": -5.1, "upper_mark_eV": -2.7}}, "states_at_the_fermi_level_per_eV_per_atom": 1.15, "mean_states_per_eV_per_atom_in_ranges_from_the_fermi_level": {"−1.5 to 0 eV": 0.94, "−0.3 to 0 eV": 0.69, "0 to 0.3 eV": 0.31, "0 to 1.5 eV": 0.061}, "shares_at_the_fermi_level_percent": {"Eu 4f": 80, "U 5f": 16, "O 2p": 3, "the rest": 1}, "states_at_the_fermi_level_per_eV_per_atom_of_its_element": {"Sr 4d": 0.021, "Eu 5d": 0.022, "Eu 4f": 4.6, "U 6d": 0.013, "U 5f": 1.8, "O 2p": 0.051}}, "structure": {"cell": {"a": 5.921, "b": 6.203, "c": 10.386, "beta": 123.88}, "sites": [["Sr", "2a", 0, 0, 0], ["Eu", "4e", 0.222, 0.0466, 0.7321], ["U", "2d", 0.5, 0, 0.5], ["O", "4e", 0.1527, 0.1618, 0.4587], ["O", "4e", 0.231, 0.7202, 0.4015], ["O", "4e", 0.4097, 0.0895, 0.2737]], "relaxed_in": "r²SCAN", "starting_structure": "a guess, made by putting other elements into another crystal's structure, and relaxing or resizing it with learned potentials"}, "ground_state": {"method": "r²SCAN", "program": "our DFT code", "energy_above_hull_meV_per_atom": 36, "magnetic_order": "ferromagnetic", "kind_of_order_is_decided_in_this_method": false}, "notes_on_the_results": {"notes": ["Within 1.5 eV of the Fermi level the density of states, per eV and atom and averaged over about 0.1 eV, is highest (2.93) at −0.85 eV. It stays above half of that from −0.93 to −0.73 eV. Within 1.5 eV of the Fermi level it is lowest (0.000) at +0.90 eV.", "The remaining notes are on the crystal's structure and ground state.", "Its Eu has a moment of about 6 μB, which marks it as trivalent, or nearly so. The real trivalent ion has no moment in its ground state, since its orbital moment, which is left out here, cancels its spin. r²SCAN also puts its one empty majority-spin 4f level at or just above the Fermi level, which closes any real gap or makes it far too narrow.", "The magnetic order is undecided, since the lowest states are too close to rank with confidence.", "r²SCAN puts europium's filled 4f states too high, which often closes a gap, and then makes its magnetic order unreliable. In that functional the crystal's electrons nearly fill whole bands, so the real one may well be a semiconductor. r²SCAN puts the filled 5f levels of uranium too high and the empty ones too low, which can close a gap, and then makes its magnetic order unreliable. Such salts are usually insulators, so the real crystal may well have a gap."]}, "run_times": {"this_property": ["Our DFT code, r²SCAN single point with density of states, 2 runs (20 atoms, 144 k-points, 968-point k-mesh for the density of states, spin-polarised): 2.4 to 6.5 min each on 16 vCPUs.", "Of these, the runs added for the analysis of the shells (methods run: r²SCAN) used 1.7 vCPU-hours.", "Of these, the runs added for the analysis of the Fermi level (methods run: r²SCAN) used 38 vCPU-minutes.", "A calculation may also rest on runs that weren't added for it."]}}